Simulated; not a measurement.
{"formula": "HfFe2", "space_group": "P6_3/mmc", "property": "magnetocrystalline anisotropy and orbital moments", "method": {"name": "r²SCAN with spin–orbit coupling, in the projected form, by second variation, summed by tetrahedra, without the spins' canting", "program": "dft", "known_error": "On 20 ferromagnetic metals in our tests, given their measured structures and orders, it had the measured easy direction for 16 and the anisotropy constant within a factor of two for 10, but another order can reverse its sign. r²SCAN has no unique form for spins that can tilt. On 60 random magnets with small cells, in the DFT code but with smearing, older PAW data and coarser k-meshes, the spin–orbit part in its multicollinear form, which we trust less, differed from the projected form's by a median of 21%, and had the other sign for 6."}, "notes": ["With so heavy an element, second variation can be a third off a self-consistent result.", "The anisotropy is for 0 K, and includes the dipolar energy. We haven't tested the orbital moments against measurements.", "An element's sites are numbered as they come in the structure.", "The remaining notes are on the crystal's structure and ground state.", "r²SCAN puts the magnetic metals Cr, Fe and Co too low in energy beside many of their compounds, so one that has been made can seem unstable, most of all where that element is among its competing phases.", "r²SCAN can give a metal moments that are too large, or that the real one lacks, and can choose the wrong order."], "values": {"anisotropy_constant_MJ_per_m3": -0.17, "anisotropy_energy_meV_per_magnetic_atom": -0.023, "easy_plane_at_right_angles_to": "c", "direction_is_clear_of_the_k_point_error": true, "field_that_turns_it_out_of_the_plane_T": 0.43, "spin_magnetisation_T": 0.99, "orbital_moments_μB": {"spins along c": {"Hf1": -0.04, "Hf2": -0.045, "Fe1": 0.063, "Fe2": 0.046, "Fe3": 0.044}, "spins along a": {"Hf1": -0.04, "Hf2": -0.045, "Fe1": 0.043, "Fe2": 0.053, "Fe3": 0.051}}}, "measured": ["Measured on HfFe2 (Fd-3m): saturation moment per atom 1.12 μB (4.2 K, saturation magnetization)."], "structure": {"cell": {"a": 4.978, "c": 16.24}, "sites": [["Hf", "4e", 0, 0, 0.0941], ["Hf", "4f", "1/3", "2/3", 0.1561], ["Fe", "4f", "1/3", "2/3", 0.6243], ["Fe", "6g", 0.5, 0, 0], ["Fe", "6h", 0.8342, 0.6684, 0.25]], "relaxed_in": "r²SCAN", "starting_structure": "a calculated one from the Materials Project"}, "ground_state": {"method": "r²SCAN", "program": "dft", "energy_above_hull_meV_per_atom": 8, "magnetic_order": "ferrimagnetic"}, "notes_on_the_results": {"notes": ["Spin–orbit coupling is added to the collinear state by second variation. In r²SCAN the spin moments within atomic spheres are Hf1 −0.57, Hf2 −0.60, Fe1 2.53, Fe2 2.47, Fe3 2.49 μB. The magnetic atoms are taken to be those of Fe1, Fe2 and Fe3.", "The spins lie in the plane at right angles to c. Along c they cost 0.0231 meV per magnetic atom more, so K = −0.170 MJ/m³, to within about 0.021 from the k-points and how they are summed.", "In meV per magnetic atom, the energy along a less that along c is made of −0.0299 from spin–orbit coupling in second variation with smearing, +0.0056 from removing the smearing and +0.0012 from the dipolar fields between the atoms (without a sample's shape). Half the change in each element's spin–orbit energy is Hf −0.0254, Fe −0.0062. That splits what two elements cause together equally between them, and would add up to the first part if second order were exact.", "Orbital moments are means over a site's atoms, projected on orthogonalised (Löwdin) atomic orbitals, in second variation, and positive where parallel to the atom's spin.", "As a magnet it has no easy axis, and so no magnetic hardness.", "The dipolar part is summed over the spin density of the run without spin–orbit coupling. It leaves out each atom's field on itself, taking an atom to be all the points that lie nearest to it. With touching spheres as the atoms, it would be +0.0013 meV per magnetic atom, in place of +0.0012.", "In its projected form, r²SCAN sees the spin density only along the direction that is being tested, so a tilt of the spins away from that direction has no exchange field. Symmetry lets the spins cant when they lie along some of these directions. The projected form leaves out the energy of that canting, which can exceed the whole anisotropy, and reverse its sign.", "The finest k-mesh has 5,184 points. The directions' energies are summed on it by tetrahedra, which have no smearing but converge more slowly with the k-mesh. The density, the spin and orbital moments and the elements' shares have a Gaussian smearing of 0.1 eV. The PAW data and the cutoff, of 561 eV, are the defaults of the DFT code.", "The remaining notes are on the crystal's structure and ground state.", "The crystal lies 8 meV per atom above another structure of this formula, one from the Materials Project in space group Fd-3m."]}, "run_times": {"this_property": ["r²SCAN single point (24 atoms, 192 k-points, spin-polarised): 2.9 min on 8 vCPUs (Intel Xeon).", "NumPy and SciPy, dipolar sum over the spin density: 24 s on 8 vCPUs (Intel Xeon).", "r²SCAN single point with force-theorem magnetic anisotropy, continued from the converged state, 2 runs (24 atoms, 192 k-points, spin-polarised): 14 min (1,536-point k-mesh for the non-self-consistent bands) and 18 min (5,184-point k-mesh for the non-self-consistent bands) on 8 vCPUs (Intel Xeon).", "Together these used 4.7 vCPU-hours."]}}